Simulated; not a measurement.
{"material": "amorphous Al₀.₈Zr₀.₂O₁.₃₇N₀.₁₅ on GaN", "family": "amorphous insulators on GaN and silicon carbide", "design": {"channel": "GaN", "host": "Al", "guest": "Zr", "share": 0.2, "nitrogen": 0.1}, "what": "one cell of amorphous Al₀.₈Zr₀.₂O₁.₃₇N₀.₁₅", "formula": "Al37Zr9N7O63", "method": "Quenched from the melt with the learned potential PET-MAD, which also gave the vibrations, and relaxed with its cell in r²SCAN (our DFT code). The gap with vibrations is from one snapshot, so its difference from the gap at rest is noisy. A gap is at Γ. It passes over one filled level for every 20 anions, and up to as many empty ones that are spread over fewer than ten atoms. Our DFT code is version 0.2.0, and VASP is version 6.6.1, in our patched build r10. PET-MAD gives forces in two ways, as the gradient of its energy and by a quicker direct prediction, which needn't agree with it. This cell was quenched with the gradient, and the glasses in the method's own check against measurements with the direct forces. The optical permittivity is from r²SCAN in VASP.", "check_against_measurements": {"summary": "Barriers for holes were compared with 18 photoemission values from three groups, mostly of simple oxides on GaN. A change of insulator within one group's values was 0.63 eV off, against 1.03 eV for predicting no change, but among the metal oxides alone it was hardly better than predicting no change. Barriers for electrons failed the same check (1.6 eV off, no better than no change), and oxynitrides, the interface's own dipole and the other properties are unchecked.", "properties": {"barrier for holes": {"bar": "missed, with an error in a change of 0.63 eV, where 0.5 was allowed and predicting no change gives 1.03", "least_change_taken_as_resolved": "0.65 eV"}}, "failed": {"barrier for electrons": "an error in a change of 1.63 eV, against a bar of 0.50 and 1.60 for predicting no change"}}, "known_limit": "Against 12 measured cases on GaN and SiC, ten of this method's conduction edges were within about 0.8 eV, as often high as low. MgO's was about 3 eV too low, and that of an oxide of Al and Ti 1.5 eV too high. So a change in the barrier for electrons between insulators was no better than predicting none.", "caveats": ["By our own rule, a cell is partly crystallised if its cations' strongest Bragg peak is over half a perfect crystal's. Glassy ones have 0.15 to 0.4 of it, and some lie between.", "The hybrid's gaps of these glasses can miss those of real films by about 2 eV either way. Silica's is 9.9 eV against a measured 8.9 (Afanas'ev and Stesmans, 2000), and MgO's barriers on GaN are 2.3 eV for holes and 0.1 for electrons, against a measured 1.2 and 2.8 (Supardan and colleagues, 2019)."], "quench_ps": 13.8, "partly_crystallised": false, "density_g_cm3": 3.61, "optical_permittivity_zz": 3.333, "gap_ev": {"r2scan": 3.983, "hse06": 4.991, "dielectric_dependent_pbe0": 6.194, "dielectric_dependent_pbe0_with_vibrations": 5.987}, "cations": {"Al": {"anions_around": 4.514, "median_bond_angstrom": 1.828}, "Zr": {"anions_around": 6.333, "median_bond_angstrom": 2.132}}, "largest_force_left_ev_angstrom": 0.047, "structure_from_learned_potential": {"lattice_angstrom": [[11.067, 0.0, 0.0], [0.0, 11.067, 0.0], [0.0, 0.0, 11.067]], "sites_fractional": [["O", 0.2092, 0.7117, 0.9206], ["N", 0.0725, 0.4941, 0.8563], ["O", 0.708, 0.6078, 0.5948], ["O", 0.7675, 0.4785, 0.2015], ["Al", 0.7015, 0.2157, 0.4174], ["O", 0.8533, 0.8011, 0.5785], ["O", 0.4517, 0.7591, 0.9709], ["Al", 0.121, 0.8496, 0.9294], ["Al", 0.6616, 0.2257, 0.947], ["Al", 0.7734, 0.4959, 0.3538], ["O", 0.6022, 0.9375, 0.9359], ["Al", 0.7168, 0.5403, 0.7378], ["Al", 0.9079, 0.859, 0.7257], ["O", 0.2568, 0.7948, 0.6105], ["Al", 0.5951, 0.4476, 0.9402], ["O", 0.6739, 0.8104, 0.398], ["Al", 0.5745, 0.2726, 0.7154], ["Al", 0.8269, 0.8456, 0.4151], ["Al", 0.2111, 0.5874, 0.8198], ["Al", 0.33, 0.651, 0.0181], ["O", 0.0438, 0.6716, 0.5509], ["O", 0.7866, 0.1085, 0.9621], ["O", 0.0028, 0.2287, 0.8371], ["O", 0.0692, 0.1659, 0.5481], ["Al", 0.9541, 0.0503, 0.5662], ["Al", 0.0358, 0.363, 0.7518], ["O", 0.4316, 0.4363, 0.2909], ["N", 0.9256, 0.9735, 0.423], ["O", 0.9725, 0.3512, 0.0834], ["O", 0.1654, 0.3602, 0.2113], ["O", 0.1646, 0.8508, 0.3877], ["Al", 0.0425, 0.2353, 0.1858], ["O", 0.1524, 0.1774, 0.065], ["Zr", 0.2565, 0.5084, 0.2645], ["Zr", 0.5349, 0.0728, 0.224], ["N", 0.0356, 0.0065, 0.9228], ["Al", 0.8378, 0.7306, 0.1272], ["Al", 0.4241, 0.9206, 0.9475], ["N", 0.2824, 0.5438, 0.6781], ["O", 0.9687, 0.2377, 0.3305], ["O", 0.6325, 0.5718, 0.3642], ["O", 0.4713, 0.7326, 0.5133], ["O", 0.8705, 0.5897, 0.739], ["O", 0.4927, 0.4932, 0.5447], ["O", 0.842, 0.1815, 0.528], ["Al", 0.0714, 0.7896, 0.2617], ["Zr", 0.2905, 0.9545, 0.7072], ["O", 0.5979, 0.2036, 0.0951], ["O", 0.2618, 0.9274, 0.8925], ["O", 0.7517, 0.8272, 0.7988], ["N", 0.8766, 0.6122, 0.0155], ["Zr", 0.1425, 0.4012, 0.0201], ["Al", 0.3345, 0.6565, 0.5661], ["Al", 0.221, 0.1914, 0.5961], ["Zr", 0.6443, 0.7417, 0.9358], ["O", 0.904, 0.7755, 0.2717], ["Zr", 0.462, 0.3371, 0.471], ["O", 0.6198, 0.2444, 0.5556], ["O", 0.0513, 0.9241, 0.6406], ["O", 0.455, 0.9512, 0.778], ["O", 0.6357, 0.9512, 0.1636], ["Al", 0.2156, 0.4437, 0.5533], ["Al", 0.2815, 0.112, 0.1408], ["O", 0.8621, 0.0218, 0.7195], ["Al", 0.8712, 0.6441, 0.5841], ["O", 0.5936, 0.9613, 0.5788], ["O", 0.2177, 0.1161, 0.7484], ["O", 0.881, 0.5798, 0.432], ["N", 0.6188, 0.5853, 0.8575], ["O", 0.1014, 0.6333, 0.2891], ["O", 0.2664, 0.5679, 0.4466], ["O", 0.4218, 0.2723, 0.6542], ["O", 0.1759, 0.3359, 0.674], ["O", 0.7388, 0.3718, 0.9684], ["Al", 0.1417, 0.146, 0.894], ["Al", 0.9895, 0.2896, 0.4824], ["Al", 0.7844, 0.3191, 0.5954], ["Al", 0.0408, 0.5767, 0.4229], ["O", 0.0802, 0.4278, 0.4582], ["O", 0.0842, 0.8474, 0.1086], ["Al", 0.8439, 0.4518, 0.0655], ["Al", 0.5041, 0.319, 0.1848], ["O", 0.2103, 0.5529, 0.0919], ["Al", 0.9113, 0.0962, 0.8577], ["O", 0.6725, 0.7061, 0.1187], ["Al", 0.7194, 0.9837, 0.0382], ["O", 0.9339, 0.3666, 0.6277], ["O", 0.0022, 0.773, 0.8325], ["O", 0.3961, 0.0117, 0.0798], ["Al", 0.1112, 0.8165, 0.5391], ["Zr", 0.3533, 0.3767, 0.7959], ["O", 0.2837, 0.3084, 0.48], ["Al", 0.9807, 0.968, 0.0736], ["O", 0.337, 0.5226, 0.9122], ["N", 0.5175, 0.3244, 0.8683], ["Zr", 0.5559, 0.5912, 0.2029], ["O", 0.4414, 0.9584, 0.3626], ["O", 0.3883, 0.2141, 0.1903], ["O", 0.3877, 0.6484, 0.1778], ["O", 0.2837, 0.0457, 0.5374], ["Al", 0.5825, 0.618, 0.5056], ["O", 0.2353, 0.291, 0.9034], ["O", 0.7013, 0.3842, 0.7115], ["O", 0.7696, 0.3656, 0.4381], ["Al", 0.2761, 0.9801, 0.388], ["Al", 0.8912, 0.0905, 0.3171], ["Al", 0.9569, 0.6198, 0.8726], ["O", 0.6499, 0.1524, 0.7902], ["O", 0.2152, 0.0578, 0.27], ["O", 0.8413, 0.8806, 0.0551], ["Zr", 0.6454, 0.9763, 0.7429], ["O", 0.5381, 0.4504, 0.0906], ["O", 0.7317, 0.1057, 0.3119], ["O", 0.9549, 0.0876, 0.1702], ["O", 0.564, 0.2534, 0.331], ["Al", 0.544, 0.8734, 0.4582]]}, "structure_after_r2scan": {"lattice_angstrom": [[10.905, -0.262, -0.062], [-0.262, 11.124, 0.047], [-0.062, 0.047, 11.1]], "sites_fractional": [["O", 0.2051, 0.7096, 0.9228], ["N", 0.0723, 0.492, 0.8562], ["O", 0.7096, 0.6104, 0.5928], ["O", 0.7709, 0.4706, 0.2028], ["Al", 0.7005, 0.2167, 0.4196], ["O", 0.8641, 0.7961, 0.579], ["O", 0.4478, 0.7604, 0.9673], ["Al", 0.1192, 0.8478, 0.9298], ["Al", 0.6639, 0.2242, 0.9454], ["Al", 0.7778, 0.494, 0.3535], ["O", 0.6017, 0.937, 0.9344], ["Al", 0.7113, 0.542, 0.7341], ["Al", 0.9075, 0.8586, 0.7272], ["O", 0.2581, 0.8013, 0.6112], ["Al", 0.598, 0.4441, 0.9398], ["O", 0.6686, 0.7949, 0.4118], ["Al", 0.5688, 0.2711, 0.7147], ["Al", 0.8277, 0.8375, 0.4178], ["Al", 0.2132, 0.5888, 0.8192], ["Al", 0.3258, 0.6514, 0.0212], ["O", 0.0501, 0.6676, 0.5594], ["O", 0.7871, 0.1067, 0.9612], ["O", 0.005, 0.2266, 0.838], ["O", 0.068, 0.1709, 0.5494], ["Al", 0.9518, 0.0518, 0.5666], ["Al", 0.0378, 0.3615, 0.7529], ["O", 0.4297, 0.4365, 0.286], ["N", 0.9177, 0.9745, 0.4252], ["O", 0.9716, 0.3456, 0.0828], ["O", 0.1668, 0.3568, 0.2108], ["O", 0.159, 0.8517, 0.3925], ["Al", 0.0415, 0.2326, 0.186], ["O", 0.1517, 0.1735, 0.0662], ["Zr", 0.2543, 0.5087, 0.2668], ["Zr", 0.5387, 0.0735, 0.2236], ["N", 0.0354, 0.0046, 0.922], ["Al", 0.8405, 0.7258, 0.1229], ["Al", 0.424, 0.9223, 0.9444], ["N", 0.2885, 0.5483, 0.6804], ["O", 0.9662, 0.2335, 0.3295], ["O", 0.6384, 0.5686, 0.3599], ["O", 0.4698, 0.7359, 0.5147], ["O", 0.8699, 0.5868, 0.7415], ["O", 0.4966, 0.5002, 0.5332], ["O", 0.8372, 0.1809, 0.5306], ["Al", 0.0705, 0.7884, 0.2618], ["Zr", 0.2854, 0.9622, 0.7062], ["O", 0.6012, 0.2031, 0.0938], ["O", 0.2609, 0.9266, 0.8891], ["O", 0.7464, 0.8279, 0.7948], ["N", 0.8879, 0.608, 0.021], ["Zr", 0.1434, 0.4005, 0.0187], ["Al", 0.3314, 0.6645, 0.5689], ["Al", 0.225, 0.1984, 0.5964], ["Zr", 0.6373, 0.7412, 0.9306], ["O", 0.901, 0.7748, 0.2709], ["Zr", 0.4644, 0.3441, 0.4674], ["O", 0.6155, 0.245, 0.5547], ["O", 0.0556, 0.9283, 0.6426], ["O", 0.4545, 0.9581, 0.7755], ["O", 0.6347, 0.9502, 0.1648], ["Al", 0.2182, 0.4466, 0.5542], ["Al", 0.2807, 0.106, 0.139], ["O", 0.863, 0.0205, 0.7183], ["Al", 0.8773, 0.6396, 0.5868], ["O", 0.6009, 0.9645, 0.5768], ["O", 0.2193, 0.1213, 0.7492], ["O", 0.8857, 0.5831, 0.4331], ["N", 0.6145, 0.5831, 0.8551], ["O", 0.101, 0.6349, 0.2888], ["O", 0.2607, 0.5746, 0.4483], ["O", 0.4153, 0.2762, 0.6518], ["O", 0.1795, 0.3391, 0.6764], ["O", 0.7418, 0.3723, 0.9659], ["Al", 0.1437, 0.1467, 0.8942], ["Al", 0.983, 0.2891, 0.4817], ["Al", 0.7822, 0.318, 0.5992], ["Al", 0.0487, 0.5787, 0.4275], ["O", 0.0779, 0.4282, 0.4587], ["O", 0.084, 0.8479, 0.1085], ["Al", 0.8486, 0.4492, 0.0687], ["Al", 0.5076, 0.3173, 0.1833], ["O", 0.2053, 0.5529, 0.0959], ["Al", 0.9118, 0.0934, 0.8579], ["O", 0.6727, 0.6996, 0.1103], ["Al", 0.7202, 0.9802, 0.0399], ["O", 0.9348, 0.3651, 0.6312], ["O", 0.0001, 0.7725, 0.8322], ["O", 0.3948, 0.0105, 0.0761], ["Al", 0.1078, 0.8182, 0.5441], ["Zr", 0.3544, 0.3822, 0.796], ["O", 0.2814, 0.3173, 0.4775], ["Al", 0.9826, 0.967, 0.0737], ["O", 0.3328, 0.5229, 0.9179], ["N", 0.5154, 0.32, 0.8674], ["Zr", 0.5556, 0.5851, 0.2019], ["O", 0.4416, 0.9595, 0.3654], ["O", 0.3907, 0.2085, 0.1916], ["O", 0.3904, 0.6487, 0.1783], ["O", 0.2838, 0.0541, 0.5359], ["Al", 0.5909, 0.6349, 0.4941], ["O", 0.2366, 0.2934, 0.9056], ["O", 0.6964, 0.387, 0.7079], ["O", 0.7796, 0.3648, 0.4403], ["Al", 0.2753, 0.9819, 0.3904], ["Al", 0.8841, 0.0864, 0.3163], ["Al", 0.9593, 0.6161, 0.8748], ["O", 0.6526, 0.157, 0.788], ["O", 0.2141, 0.0498, 0.2676], ["O", 0.8391, 0.8765, 0.0517], ["Zr", 0.6465, 0.9802, 0.7428], ["O", 0.5383, 0.4468, 0.0874], ["O", 0.7223, 0.1047, 0.3163], ["O", 0.9485, 0.0825, 0.1701], ["O", 0.5694, 0.2629, 0.3287], ["Al", 0.5429, 0.8758, 0.4601]]}, "run_times": ["r²SCAN and HSE06 on the channel's crystal in our DFT code (4 atoms): 11 s on 16 vCPUs (Intel Xeon).", "melt and quench of the insulator on the channel with PET-MAD, 10 runs (303 atoms): 665 to 1,702 s each on 16 vCPUs (AMD EPYC, Intel Xeon).", "r²SCAN relaxation of the stack in our DFT code, 10 runs (393 atoms): 339 to 525 s each on 16 vCPUs (AMD EPYC, Intel Xeon).", "melt, quench and vibrations of the glass with PET-MAD, on its energy's gradient, 6 runs (116 atoms): 3,473 to 4,675 s each on 4 vCPUs (AMD EPYC).", "r²SCAN relaxation of the glass in our DFT code, 6 runs (116 atoms): 71 to 213 s each on 16 vCPUs (AMD EPYC).", "levels of the glass in our DFT code, once with HSE06 and twice with dielectric-dependent PBE0, 6 runs (116 atoms): 131 to 172 s each on 16 vCPUs (AMD EPYC)."]}